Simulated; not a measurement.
{"formula": "ZnBe3Se4", "space_group": "P-43m", "property": "surface energy and band edges", "of": {"face": "(3 3 1)", "terminations": ["3 Se, with Se at 0.13 Å beneath it as cut", "ZnBe3, with Se at 0.20 Å beneath it as cut"]}, "method": {"name": "r²SCAN on a slab", "program": "dft"}, "notes": ["The cut breaks 7.4 Be–Se (2.26 Å) and 2.5 Zn–Se (2.40 Å) bonds per nm², for the two new faces together.", "The slab's two sides differ, so its energy and stress are their means, and any pair of numbers is in the order of the terminations.", "The slab is bare and stoichiometric. A learned potential (PET-OMat) chose its cut.", "The remaining notes are on the crystal's structure and ground state.", "The gap in r²SCAN is typically 20 to 30% too narrow, by our tests."], "caution": "Some of these results are doubtful; see the notes after them.", "values": {"mean_surface_energy_J_per_m2": null, "ionisation_energy_eV": null, "electron_affinity_eV": null}, "structure": {"cell": {"a": 5.293}, "sites": [["Zn", "1a", 0, 0, 0], ["Be", "3c", 0, 0.5, 0.5], ["Se", "4e", 0.2618, 0.2618, 0.2618]], "relaxed_in": "r²SCAN", "starting_structure": "a calculated one, made by putting other elements into a structure from the Materials Project or the Crystallography Open Database and relaxing it with the learned potential PET-OMat", "slab": {"atoms": 112, "thickness_A": 17.0, "surface_cell": {"a": 7.49, "b": 16.74, "gamma": 77.1}}}, "ground_state": {"method": "r²SCAN", "program": "dft", "energy_above_hull_meV_per_atom": 25, "magnetic_order": "none"}, "notes_on_the_results": {"notes": ["As cut, the slab has an electric field inside, from a polar cut or from charge that passes between its sides, and it wasn't relaxed. Another termination of this face needn't have one. Such a field tilts a slab's levels, and makes its energy depend on its thickness. So its figures are unreliable, and none is given as a value."], "on_the_method": {"known_error": "None applies, since it gives no value."}}, "run_times": {"this_property": ["The learned potential PET-OMat, first guess at the structure, which DFT may not use (8 atoms): 9 s on 4 vCPUs (AMD EPYC).", "The learned potential PET-OMat, screening and relaxations of candidate slabs, 4 runs (at most 128 atoms): from 50 s (1 face) to 2.8 min (9 faces) on 16 vCPUs, summing to 7.4 min.", "r²SCAN single point, 11 runs: from 19 s (40 atoms, 12 k-points, cell with vacuum) to 7.8 min (112 atoms, 32 k-points, cell with vacuum) on 16 vCPUs (AMD EPYC), summing to 27 min.", "r²SCAN single point, 9 runs: from 9 s (8 atoms, 80 k-points) to 45 s (32 atoms, 16 k-points, cell with vacuum) on 4 vCPUs (AMD EPYC), summing to 3.7 min.", "r²SCAN relaxation in a fixed cell, 6 runs (cell with vacuum): from 14 s (32 atoms, 16 k-points, 2 steps) to 81 s (80 atoms, 4 k-points, 6 steps) on 16 vCPUs (AMD EPYC), summing to 3.9 min.", "r²SCAN single point with band energies, 3 runs (cell with vacuum): from 28 s (32 atoms, 16 k-points, bands at 20 k-points) to 3.5 min (80 atoms, 8 k-points, bands at 22 k-points) on 16 vCPUs (AMD EPYC), summing to 5.2 min.", "r²SCAN single point with band energies, 2 runs (8 atoms, bands at 1 k-point): 5 s (54 k-points) and 6 s (32 k-points) on 4 vCPUs (AMD EPYC).", "HSE06 single point (8 atoms, 32 k-points): 6 s on 16 vCPUs (AMD EPYC).", "HSE06 single point, 3 runs (cell with vacuum): from 2.0 min (24 atoms, 9 k-points) to 11 min (56 atoms, 3 k-points) on 16 vCPUs (AMD EPYC), summing to 18 min.", "Together these used 16 vCPU-hours.", "These runs were for 5 cuts of its faces together."]}}